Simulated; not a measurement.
{"reaction": "YCp2(SMe) → YCp2 + SMe", "what": "Loss of SMe from bis(cyclopentadienyl)(methanethiolato)yttrium as a radical, in the gas", "ligands": {"Cp": "cyclopentadienyl", "SMe": "methanethiolato"}, "about": "Each species is calculated as one uncharged molecule in vacuum, in its lowest form found, whatever its form in a real solid, liquid or vapour. Molecules are chosen to fill series, and some have never been made.", "series": ["Loss of SMe from MCp2(SMe) as a radical, in the gas", "Loss of X from YCp2X as a radical, in the gas", "Loss of SMe from Y(SMe)Z2 as a radical, in the gas"], "method": {"program": "Our DFT code, in Gaussian basis sets, with all electrons and scalar relativity (X2C).", "structures": "Shapes, conformers and spins were searched with the learned potential OrbMol-v2. The lowest few of each spin were then relaxed in PBE0-D3(BJ), which also gave the harmonic vibrations. That used x2c-TZVPPall on C and H, and the energies' basis on other atoms.", "energies": "Single points on those structures, each with a search for lower electronic states, in x2c-TZVPPall (quadruple zeta from K on) with added diffuse functions, and with no counterpoise correction. Open shells are unrestricted, and so is a singlet where that lowers it. Each species has the spin that is lowest in ωB97M-V, which is the main method. ωB97M(2) is a double hybrid. Its second-order term can fail badly for a partly filled d shell, above all in the first row.", "CCSD(T)": "On restricted Hartree–Fock orbitals, in x2c-TZVPPall, plus MP2's change on going to x2c-QZVPPall with added diffuse functions. Hf to Hg instead have cc-pwCVTZ-PP and cc-pwCVQZ-PP, with core potentials. The valence is correlated, with any shells just under it, and the rest is frozen. It isn't extrapolated to a complete basis.", "ωB97M-V in PySCF": "A repeat in a second code, PySCF, on the same structures, in def2-TZVPPD, which has core potentials beyond Kr and otherwise no relativity.", "thermal_terms": "An ideal gas at 1 bar, of rigid rotors with PBE0-D3(BJ)'s unscaled harmonic vibrations. The entropy of modes under about 100 cm⁻¹ is damped by Grimme's formula. Only one conformer counts, so entropies and free energies of floppy molecules are rough. All the methods share these terms, and the spin–orbit shift.", "charges_and_bond_orders": "Intrinsic charges and spin populations come from our DFT code's own form of intrinsic atomic orbitals, and bond orders are Wiberg–Mayer indices in similar orbitals.", "spin_orbit_coupling": "Its shift is that of self-consistent two-component PBE0, in a triple-zeta basis with spin–orbit core potentials on heavy atoms. A light degenerate radical has its first-order lowering instead, and a free F, Cl or Br atom has its hydride's shift plus that lowering (an atom's from our DFT code's built-in PBE atom)."}, "check_against_measurements": "This reaction counts as unchecked, as the check had too few cases like it. On 30 measured transition metals' bond enthalpies (nearly all to F, Cl or methyl, and none of them to Zr or Hf), ωB97M-V is off by a mean of 18 kJ/mol (4.8%), and passes the marks that were set beforehand.", "check_of_the_search": "Of 139 random reactions that were searched again, with 2.5 times the effort and other random starts, 0 of 263 species and 2 of 32 saddles came out over 4 kJ/mol lower. The largest fall in a barrier was 41 kJ/mol (13%). The reaction enthalpies moved by a mean of 0.1 kJ/mol (0.04%). That leaves out 1 whose repeat hadn't ended.", "doubts": ["Some of these results are doubtful; see the notes after them."], "products_less_reactants": {"enthalpy_at_298_K_kJ_per_mol": {"ωB97M-V": 387.4, "PBE0-D3(BJ)": 374.5, "r²SCAN-D4": 372.8, "ωB97M(2)": 379.2, "CCSD(T)": 385.0, "ωB97M-V in PySCF": 385.8}, "agreement": "The 6 values agree on its sign. They span 15 kJ/mol, or 4% of ωB97M-V's.", "its_parts_kJ_per_mol": {"ωB97M-V electronic energy": 398.7, "spin–orbit shift": -2.1, "PBE0-D3(BJ) zero-point energy": -9.4, "heating to 298 K": 0.2}, "PBE0-D3(BJ)_entropy_at_298_K_J_per_mol_K": 165, "ωB97M-V_Gibbs_energy_at_1_bar_kJ_per_mol": {"298 K": 338, "500 K": 302, "700 K": 266}, "D3(BJ)_dispersion's_part_of_PBE0's_value_kJ_per_mol": 16.6}, "the_broken_bond_in_PBE0-D3(BJ)": {"ligand": "SMe", "distances_Å": {"Y–S": 2.574}, "bond_order": 0.95, "relaxed_force_constant_N_per_m": 139, "ligand's_intrinsic_charge_e": -0.39, "ligand's_Bader_charge_e": -0.69, "electronic_energy_to_part_the_unrelaxed_fragments_kJ_per_mol": 387, "their_relaxation_afterwards_kJ_per_mol": {"the rest": -1, "the ligand": -2}}, "ceilings_on_the_rate": {"method": "A rough ceiling, as no path was searched: the equilibrium constant, times the rate at which the two products would rejoin if every collision of hard spheres 5 Å across did so, and at most kT/h. A barrier to rejoining, a change of spin or the need to line up makes the real rate lower, perhaps by powers of ten. It's the forward rate alone, in the high-pressure limit, so a small molecule at a reactor's pressure can be far slower, and a surface far faster. The rates aren't checked against measurements, and an error of 10 kJ/mol changes one 8-fold at 300 °C. The methods share their entropies, whose error can be tenfold too, and isn't in the spread.", "200 °C": {"log10_of_the_rate_per_s": {"ωB97M-V": -24.1, "PBE0-D3(BJ)": -22.7, "r²SCAN-D4": -22.5, "ωB97M(2)": -23.2, "CCSD(T)": -23.9}, "spread_across_methods_in_powers_of_ten": 1.6, "in_ωB97M-V": {"set_by": "the products' parting", "ΔH_kJ_per_mol": 386, "log10_of_the_prefactor_of_exp(−ΔH/RT)_per_s": 18.5}}, "300 °C": {"log10_of_the_rate_per_s": {"ωB97M-V": -16.6, "PBE0-D3(BJ)": -15.4, "r²SCAN-D4": -15.3, "ωB97M(2)": -15.9, "CCSD(T)": -16.4}, "spread_across_methods_in_powers_of_ten": 1.3, "in_ωB97M-V": {"set_by": "the products' parting", "ΔH_kJ_per_mol": 385, "log10_of_the_prefactor_of_exp(−ΔH/RT)_per_s": 18.5}}, "400 °C": {"log10_of_the_rate_per_s": {"ωB97M-V": -11.3, "PBE0-D3(BJ)": -10.3, "r²SCAN-D4": -10.2, "ωB97M(2)": -10.7, "CCSD(T)": -11.2}, "spread_across_methods_in_powers_of_ten": 1.1, "in_ωB97M-V": {"set_by": "the products' parting", "ΔH_kJ_per_mol": 384, "log10_of_the_prefactor_of_exp(−ΔH/RT)_per_s": 18.4}}}, "species": [{"species": "YCp2(SMe)", "name": "bis(cyclopentadienyl)(methanethiolato)yttrium", "formula": "C11H13SY", "spin": "singlet", "starts_relaxed": {"by the learned potential": 32, "by DFT, until clearly higher": 2}, "in_PBE0-D3(BJ)": {"bonds_to_the_centre": [{"ligand": "Cp", "count": 2, "binds": "by 5 of its 5 possible donor atoms", "distances_Å": {"Y–C": [2.615, 2.619, 2.619, 2.621, 2.622]}, "sum_of_those_bonds'_orders": 1.04, "ligand's_intrinsic_charge_e": -0.4}, {"ligand": "SMe", "count": 1, "distances_Å": {"Y–S": 2.574}, "bond_order": 0.95, "relaxed_force_constant_N_per_m": 139, "ligand's_intrinsic_charge_e": -0.39}], "angles_degrees": {"Cp–Y–Cp": [137], "Cp–Y–S": [107, 116]}, "centre's_charge_e": {"intrinsic": 1.17, "Bader": 1.94}, "dipole_moment_D": 2.77, "highest_filled_level_eV": -6.1, "orbital_gap_eV": 4.65, "zero_point_energy_kJ_per_mol": 541.8, "entropy_at_298_K_J_per_mol_K": 505, "strongest_harmonic_infrared_bands_[cm⁻¹,km/mol]": [[337, 44], [797, 312], [804, 103], [1039, 65], [3056, 49]], "atoms_Å": "Y 0.000 0.000 0.000; C 2.390 -0.974 0.459; C 2.550 -0.051 -0.592; C 2.300 1.243 -0.082; C 1.992 1.117 1.288; C 2.041 -0.252 1.622; H 2.513 -2.044 0.388; H 2.821 -0.290 -1.611; H 2.364 2.169 -0.636; H 1.766 1.928 1.965; H 1.869 -0.672 2.603; C -1.706 1.933 -0.419; C -2.438 0.738 -0.598; C -2.528 0.094 0.651; C -1.852 0.889 1.604; C -1.353 2.031 0.943; H -1.484 2.662 -1.185; H -2.846 0.372 -1.527; H -3.023 -0.847 0.839; H -1.763 0.679 2.661; H -0.804 2.841 1.400; C 0.805 -3.075 -1.887; S -0.622 -2.044 -1.436; H 0.581 -3.587 -2.822; H 0.984 -3.826 -1.118; H 1.710 -2.486 -2.024"}}, {"species": "YCp2", "name": "bis(cyclopentadienyl)yttrium", "formula": "C10H10Y", "spin": "doublet", "⟨S²⟩_in_ωB97M-V": 0.751, "starts_relaxed": {"by the learned potential": 32, "by DFT, until clearly higher": 3}, "in_PBE0-D3(BJ)": {"bonds_to_the_centre": [{"ligand": "Cp", "count": 2, "binds": "by 5 of its 5 possible donor atoms", "distances_Å": {"Y–C": [2.611, 2.612, 2.614, 2.622, 2.627]}, "sum_of_those_bonds'_orders": 1.11, "ligand's_intrinsic_charge_e": -0.4}], "angles_degrees": {"Cp–Y–Cp": [136]}, "centre's_charge_e": {"intrinsic": 0.79, "Bader": 1.38}, "centre's_intrinsic_spin_population": 0.97, "dipole_moment_D": 0.14, "highest_filled_level_eV": -3.43, "orbital_gap_eV": 1.95, "zero_point_energy_kJ_per_mol": 439.0, "entropy_at_298_K_J_per_mol_K": 425, "strongest_harmonic_infrared_bands_[cm⁻¹,km/mol]": [[788, 168], [795, 180], [851, 52], [1038, 49], [3229, 101]], "atoms_Å": "Y 0.000 0.000 0.000; C 0.299 0.209 -2.585; C 0.656 -1.117 -2.268; C 1.850 -1.074 -1.516; C 2.226 0.276 -1.367; C 1.263 1.071 -2.023; H -0.562 0.514 -3.163; H 0.127 -2.008 -2.573; H 2.388 -1.929 -1.133; H 3.102 0.641 -0.851; H 1.276 2.148 -2.100; C -2.515 0.608 -0.362; C -2.476 -0.087 0.864; C -1.775 0.711 1.792; C -1.385 1.902 1.142; C -1.846 1.837 -0.189; H -2.990 0.266 -1.269; H -2.919 -1.052 1.060; H -1.582 0.462 2.825; H -0.852 2.728 1.589; H -1.716 2.599 -0.943"}}, {"species": "SMe", "name": "methanethiyl radical", "formula": "CH3S", "smiles": "C[S]", "spin": "doublet", "⟨S²⟩_in_ωB97M-V": 0.753}], "notes_on_the_results": {"doubts": ["Our DFT code warned of YCp2 in CCSD(T) (large singles), so that method's value is less sure."]}, "run_times": ["search over shapes, conformers and spins, with the learned potential OrbMol-v2, 3 runs (5 to 26 atoms): 11 to 350 s each on 4 vCPUs (AMD EPYC, Intel Xeon).", "PBE0-D3(BJ) relaxations and vibrations, in our DFT code (26 atoms): 541 s on 16 vCPUs (AMD EPYC).", "single points in four functionals, with PBE0's charges and bond orders, in our DFT code (26 atoms): 197 s on 16 vCPUs (AMD EPYC).", "PBE0-D3(BJ) relaxations and vibrations, in our DFT code (21 atoms): 814 s on 8 vCPUs (AMD EPYC).", "single points in four functionals, with PBE0's charges and bond orders, in our DFT code (21 atoms): 491 s on 8 vCPUs (AMD EPYC).", "PBE0-D3(BJ) relaxations and vibrations, in our DFT code (5 atoms): 32 s on 4 vCPUs (AMD EPYC).", "single points in four functionals, with PBE0's charges and bond orders, in our DFT code (5 atoms): 24 s on 4 vCPUs (AMD EPYC).", "PBE0 single points without and with spin–orbit coupling, in our DFT code, 2 runs (21 to 26 atoms): 133 to 301 s each on 8 vCPUs (AMD EPYC, Intel Xeon).", "CCSD(T) in a triple-zeta basis, and MP2 in a quadruple-zeta one, in our DFT code, 2 runs (21 to 26 atoms): 54 to 146 s each on one H200.", "PBE0 single points without and with spin–orbit coupling, in our DFT code (5 atoms): 11 s on 4 vCPUs (AMD EPYC).", "CCSD(T) in a triple-zeta basis, and MP2 in a quadruple-zeta one, in our DFT code (5 atoms): 15 s on 4 vCPUs (AMD EPYC).", "PBE0-D3(BJ) single points of the two unrelaxed fragments, in our DFT code (21 atoms): 98 s on 8 vCPUs (Intel Xeon)."]}